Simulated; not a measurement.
{"formula": "RhPdSb", "space_group": "P4/nmm", "property": "optical response and colour of a metal", "method": {"name": "r²SCAN", "program": "dft", "known_error": "In our tests on 21 metals, its reflectance near 633 nm missed the measured one by 4 percentage points in the median, but by 19 to 28 in copper, TiN and AuAl₂, and in an earlier test by 38 in VN."}, "notes": ["The spectrum is that of independent particles, without local fields or spin–orbit coupling. The free electrons' damping isn't calculated, but taken as 0.1 eV. The transitions between bands are smeared by 0.1 eV, and their lifetimes, which would smooth peaks and dips, are left out.", "A reflectance is a flat surface's at normal incidence, and the colour is that of its mirror reflection in daylight. They and ε are means over polarisations. The film is free-standing and has that mean ε, and the sunlight is AM1.5G. The sphere is far smaller than the wavelength, and a value for a range is a mean over photon energy.", "The lowest plasmon is taken as the first energy at which ε₁ rises through zero with an ε₂ under 2, or under 5 if that zero is sharp. The strongest peak of energy loss can lie far higher. Over 8 eV ε₁ often grazes zero, so the plasmon can be many eV wide, and another zero could have counted. Its energy hasn't been tested against measurement."], "values": {"unscreened_plasma_energy_of_free_electrons_eV": 3.31, "least_unscreened_plasma_energy_over_polarisations_eV": 2.71, "polarisation_of_plasmon_and_onset": "across c", "lowest_plasmon_eV": 14.71, "interband_onset_eV": null, "reflectance_percent": {"450 nm": 51, "550 nm": 59, "633 nm": 62, "650 nm": 62}, "permittivity_at_633_nm": {"ε1": -3.7, "ε2": 26}, "interband_ε2": {"0.5 eV": 15, "0.75 eV": 16, "1 eV": 21, "1.25 eV": 32, "1.5 eV": 55, "2 eV": 25, "3 eV": 12, "5 eV": 5.6}, "plasmonic_quality_−ε1/ε2_at_633_nm": 0.14, "colour_CIELAB": {"L*": 81, "a*": 0, "b*": 7, "C*": 7}, "sunlight_absorbed_by_an_opaque_piece_percent": 42, "daylight_through_a_10_nm_film_percent": 21, "width_of_hyperbolic_range_eV": 0.0, "absorption_of_a_small_sphere_in_water_um2_per_um3": {"400 to 700 nm": 16, "700 to 1350 nm": 2.7}, "mean_interband_ε2_from_800_to_2500_nm": 28}, "structure": {"origin_choice": 2, "cell": {"a": 4.029, "c": 6.494}, "sites": [["Rh", "2a", 0.75, 0.25, 0], ["Pd", "2c", 0.25, 0.25, 0.3447], ["Sb", "2c", 0.25, 0.25, 0.7449]], "relaxed_in": "r²SCAN", "starting_structure": "a calculated one from the Open Quantum Materials Database"}, "ground_state": {"method": "r²SCAN", "program": "dft", "energy_above_hull_meV_per_atom": 0, "magnetic_order": "none"}, "notes_on_the_results": {"notes": ["The free electrons' plasma energy is 3.31 eV (3.6 across c and 2.7 along c). The plasmon is given for light polarised across c, where the crystal conducts best. That polarisation's ε₁ first rises through zero at 0.61 eV, but with an ε₂ of 26 that is too damped to count as a plasmon. The lowest zero that is sharp, or has little loss, is the plasmon at 14.71 eV.", "Up to 8 eV, the mean ε₂ of the transitions between bands has a local peak of 57 at 1.5 eV. For light polarised across c, the ε₂ of the transitions between bands is already over 1 at 0.3 eV, the lowest energy that is looked at, so no onset is given. A clear window, in which it stays under 1 just above the plasmon, is looked for only where the plasmon lies under 5 eV.", "At 633 nm, by axis, ε is 1.3 + 28i across c and −14 + 21i along c. Depending on the polarisation, it reflects 58% across c and 69% along c, a contrast of 10 points by the unrounded values.", "The absorption of a small sphere of it in water has no strong, clear peak between 0.5 and 5 eV, but rises to 75 μm² per μm³ by 5 eV. The sphere's plasmon needs ε₁ near −3.5 and a small ε₂.", "From 6.01 eV to 8 eV, the highest that is looked at, ε₁ is negative for one polarisation and positive for another, and that is the widest of several such stretches. But to count as hyperbolic it has to be larger in size than ε₂ in both, and no such range is 0.05 eV wide. Within that stretch it comes nearest at 6.98 eV, where ε is 0.50 + 4.7i across c and −0.59 + 5.6i along c."]}, "run_times": {"this_property": ["r²SCAN single point with independent-particle optics (6 atoms, 576 k-points, 52 empty bands): 4.5 min on 4 vCPUs (AMD EPYC)."]}}